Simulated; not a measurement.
{"formula": "MnRhAs2", "space_group": "Pmc2_1", "property": "plasma frequency and Fermi velocity", "method": {"name": "r²SCAN", "program": "The DFT code and BoltzTraP2 26.3.1", "known_error": "In our tests on 28 metals, its plasma frequencies missed the measured ones by 13% in the median and were mostly too high, most of all in the magnets Fe and FeSn, at 1.7 and 2.6 times the measured."}, "notes": ["BoltzTraP2 interpolated the bands from 972 irreducible k-points. The sums over the Fermi surface are at 300 K, without spin–orbit coupling. The plasma frequency is Drude's, unscreened. All electrons are taken to have one mean free path λ, which isn't calculated. Correlations that make electrons heavier are left out.", "These are the figures of the magnetic order that is given, and can change much with that order.", "The remaining notes are on the crystal's structure and ground state.", "r²SCAN can give a metal moments that are too large, or that the real one lacks, and can choose the wrong order."], "structure": {"cell": {"a": 3.623, "b": 6.198, "c": 5.664}, "sites": [["Mn", "2a", 0, 0.0422, 0], ["Rh", "2b", 0.5, 0.4526, 0.0107], ["As", "2a", 0, 0.3363, 0.2992], ["As", "2b", 0.5, 0.1674, 0.7104]], "relaxed_in": "r²SCAN", "starting_structure": "a calculated one from the Open Quantum Materials Database"}, "values": {"plasma_frequency_eV": 2.54, "rms_fermi_velocity_1e5_m_per_s": 3.0, "resistivity_times_mean_free_path_1e-16_ohm_m2": 24.9, "lowest_plasma_frequency_eV": 2.06, "highest_plasma_frequency_eV": 3.12, "resistivity_times_mean_free_path_along_best_axis_1e-16_ohm_m2": 17.5, "resistivity_times_mean_free_path_along_worst_axis_1e-16_ohm_m2": 34.8}, "ground_state": {"method": "r²SCAN", "program": "dft", "energy_above_hull_meV_per_atom": 74, "magnetic_order": "antiferromagnetic"}, "notes_on_the_results": {"notes": ["The plasma frequency is 3.12 eV along a, 2.32 along c and 2.06 along b, with a root mean square of 2.54. On their own k-mesh, these sums have 0.44 states per eV and atom at the Fermi level.", "The resistivity times λ is 17.5 × 10⁻¹⁶ Ω m² along a, 29.0 along c and 34.8 along b, with a harmonic mean of 24.9."]}, "run_times": {"this_property": ["r²SCAN single point with band energies, 8 runs (16 atoms, 336 k-points, spin-polarised): from 41 s (bands at 64 k-points) to 2.4 min (bands at 486 k-points) on 16 vCPUs (AMD EPYC), summing to 15 min.", "BoltzTraP2, band interpolation and Boltzmann transport, 4 runs (16 atoms, 16 bands): from 5 s (64 irreducible k-points) to 9 s (972 irreducible k-points) on 4 vCPUs (Intel Xeon), summing to 28 s.", "Together these used 4.0 vCPU-hours."]}}